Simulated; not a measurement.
{"series": "The ions of RhF₂₋ₙ(NH2)ₙ, in the gas", "what_changes": "the number of F ligands that NH2 replaces, n", "about": "These values are gathered from the members' own records, and the series may have further members that aren't given here. A pair of members is compared in the methods that have both. The methods disagree on it if two put it in opposite orders, each by more than any stated margin, and it's otherwise too close to tell if one is within that margin. Signs are counted likewise. A percentage is null where the mean size is within the margin. Agreement between methods doesn't show that they're right.", "quantities": [{"quantity": "the vertical ionisation energy, in eV", "methods_and_checks": ["Single points in PySCF, in a triple-zeta basis with diffuse functions (quadruple zeta for CCSD(T)), on ωB97X-D3(BJ) structures, with a shared spin–orbit shift and, unless the value is vertical, zero-point energy. A member may never have been made. The check that follows covers only the members that are marked as within it. On 24 measured vertical ionisation energies of transition metals' compounds (d⁰ and d¹⁰ halides and oxides, metallocenes and two carbonyls), ωB97M-V is off by a mean of 0.22 eV (2.3%), which passes the limit of 5% that was set beforehand, as do its trends."], "members": [{"member": "RhF2", "ωB97M-V": 11.05, "PBE0-D3(BJ)": 10.96, "r²SCAN-D4": 10.67, "B2GP-PLYP-D3(BJ)": 10.99, "CCSD(T)": 11.04}, {"member": "RhF(NH2)", "note": "In ωB97M-V, RhF(NH2)⁺ at the neutral's structure is a mixture of spins (⟨S²⟩ is 2.60, against 2.00 for a pure triplet), and no energy is corrected for that. The doublet of RhF(NH2) lies too close to its quartet to be sure of its spin.", "ωB97M-V": 9.3, "PBE0-D3(BJ)": 9.23, "r²SCAN-D4": 9.07, "B2GP-PLYP-D3(BJ)": 9.42, "CCSD(T)": 9.3}, {"member": "Rh(NH2)2", "note": "In ωB97M-V, Rh(NH2)2⁺ at the neutral's structure is a mixture of spins (⟨S²⟩ is 0.45, against 0.00 for a pure singlet), and no energy is corrected for that. In B2GP-PLYP-D3(BJ), Rh(NH2)2⁺ at the neutral's structure slid away from the electronic state that it started in.", "ωB97M-V": 7.97, "PBE0-D3(BJ)": 7.81, "r²SCAN-D4": 7.67, "B2GP-PLYP-D3(BJ)": 8.47, "CCSD(T)": 7.88}], "agreement": {"margin": 0.05, "all methods": {"on_each_member's_sign": {"agree": 3, "disagree": 0}, "on_each_pair's_order": {"agree": 3, "disagree": 0}}, "PBE0-D3(BJ) against ωB97M-V": {"on_each_member's_sign": {"agree": 3, "disagree": 0}, "on_each_pair's_order": {"agree": 3, "disagree": 0}, "mean_difference": -0.107, "mean_absolute_difference_as_percent_of_the_mean_size": 1.1, "mean_absolute_difference_in_changes_between_members_as_percent_of_their_mean_size": 2.9}, "r²SCAN-D4 against ωB97M-V": {"on_each_member's_sign": {"agree": 3, "disagree": 0}, "on_each_pair's_order": {"agree": 3, "disagree": 0}, "mean_difference": -0.303, "mean_absolute_difference_as_percent_of_the_mean_size": 3.2, "mean_absolute_difference_in_changes_between_members_as_percent_of_their_mean_size": 4.9}, "B2GP-PLYP-D3(BJ) against ωB97M-V": {"on_each_member's_sign": {"agree": 3, "disagree": 0}, "on_each_pair's_order": {"agree": 3, "disagree": 0}, "mean_difference": 0.187, "mean_absolute_difference_as_percent_of_the_mean_size": 2.4, "mean_absolute_difference_in_changes_between_members_as_percent_of_their_mean_size": 18.2}, "CCSD(T) against ωB97M-V": {"on_each_member's_sign": {"agree": 3, "disagree": 0}, "on_each_pair's_order": {"agree": 3, "disagree": 0}, "mean_difference": -0.0333, "mean_absolute_difference_as_percent_of_the_mean_size": 0.4, "mean_absolute_difference_in_changes_between_members_as_percent_of_their_mean_size": 2.9}}}, {"quantity": "the adiabatic ionisation energy, in eV", "methods_and_checks": ["Single points in PySCF, in a triple-zeta basis with diffuse functions (quadruple zeta for CCSD(T)), on ωB97X-D3(BJ) structures, with a shared spin–orbit shift and, unless the value is vertical, zero-point energy. A member may never have been made. Each ion has the lowest form that any start reached. Other isomers weren't searched for, and may lie lower. The check that follows covers only the members that are marked as within it. On 23 measured adiabatic ionisation energies of transition metals' compounds (small oxides, carbonyls, Cp compounds and three monofluorides), ωB97M-V is off by a mean of 0.22 eV (2.9%), which passes the limit of 5% that was set beforehand, as do its trends."], "members": [{"member": "RhF2", "ωB97M-V": 10.78, "PBE0-D3(BJ)": 10.69, "r²SCAN-D4": 10.5, "B2GP-PLYP-D3(BJ)": 10.76, "CCSD(T)": 10.82}, {"member": "RhF(NH2)", "note": "The doublet of RhF(NH2) lies too close to its quartet to be sure of its spin. The singlet of RhF(NH2)⁺ lies too close to its triplet to be sure of its spin. Its own record has more doubts.", "ωB97M-V": 9.16, "PBE0-D3(BJ)": 9.04, "r²SCAN-D4": 8.83, "B2GP-PLYP-D3(BJ)": 9.25, "CCSD(T)": 9.09}, {"member": "Rh(NH2)2", "note": "The methods disagree on the spin of Rh(NH2)2⁺: the triplet is lower in r²SCAN-D4 and B2GP-PLYP-D3(BJ), by up to 0.15 eV. The relaxed Rh(NH2)2⁺ is taken as the singlet in every method. In ωB97M-V, Rh(NH2)2⁺ is a mixture of spins (⟨S²⟩ is 0.66, against 0.00 for a pure singlet), and no energy is corrected for that.", "ωB97M-V": 7.78, "PBE0-D3(BJ)": 7.62, "r²SCAN-D4": 7.51, "B2GP-PLYP-D3(BJ)": 7.95, "CCSD(T)": 7.77}], "agreement": {"margin": 0.05, "all methods": {"on_each_member's_sign": {"agree": 3, "disagree": 0}, "on_each_pair's_order": {"agree": 3, "disagree": 0}}, "PBE0-D3(BJ) against ωB97M-V": {"on_each_member's_sign": {"agree": 3, "disagree": 0}, "on_each_pair's_order": {"agree": 3, "disagree": 0}, "mean_difference": -0.123, "mean_absolute_difference_in_changes_between_members_as_percent_of_their_mean_size": 2.3}, "r²SCAN-D4 against ωB97M-V": {"on_each_member's_sign": {"agree": 3, "disagree": 0}, "on_each_pair's_order": {"agree": 3, "disagree": 0}, "mean_difference": -0.293, "mean_absolute_difference_as_percent_of_the_mean_size": 3.2, "mean_absolute_difference_in_changes_between_members_as_percent_of_their_mean_size": 2.0}, "B2GP-PLYP-D3(BJ) against ωB97M-V": {"on_each_member's_sign": {"agree": 3, "disagree": 0}, "on_each_pair's_order": {"agree": 3, "disagree": 0}, "mean_difference": 0.08, "mean_absolute_difference_as_percent_of_the_mean_size": 1.0, "mean_absolute_difference_in_changes_between_members_as_percent_of_their_mean_size": 6.3}, "CCSD(T) against ωB97M-V": {"on_each_member's_sign": {"agree": 3, "disagree": 0}, "on_each_pair's_order": {"agree": 3, "disagree": 0}, "mean_difference": -0.0133, "mean_absolute_difference_as_percent_of_the_mean_size": 0.4, "mean_absolute_difference_in_changes_between_members_as_percent_of_their_mean_size": 3.7}}}, {"quantity": "the adiabatic electron affinity, in eV", "methods_and_checks": ["Single points in PySCF, in a triple-zeta basis with diffuse functions (quadruple zeta for CCSD(T)), on ωB97X-D3(BJ) structures, with a shared spin–orbit shift and, unless the value is vertical, zero-point energy. A member may never have been made. Each ion has the lowest form that any start reached. Other isomers weren't searched for, and may lie lower. The check that follows covers only the members that are marked as within it. On 36 measured adiabatic electron affinities of transition metals' compounds (mostly oxides and carbonyls, with only two halides), ωB97M-V is off by a mean of 0.20 eV (9.8%), which passes the limit of 12% that was set beforehand, as do its trends."], "members": [{"member": "RhF2", "ωB97M-V": 2.51, "PBE0-D3(BJ)": 2.42, "r²SCAN-D4": 2.56, "B2GP-PLYP-D3(BJ)": 2.64, "CCSD(T)": 2.66}, {"member": "RhF(NH2)", "note": "The doublet of RhF(NH2) lies too close to its quartet to be sure of its spin.", "ωB97M-V": 1.97, "PBE0-D3(BJ)": 1.85, "r²SCAN-D4": 1.94, "B2GP-PLYP-D3(BJ)": 2.1, "CCSD(T)": 2.14}, {"member": "Rh(NH2)2", "note": "The methods disagree on the spin of Rh(NH2)2⁻: in CCSD(T) the singlet, at the neutral's structure, is 0.18 eV below the relaxed triplet that is given, in electronic energy. The methods disagree on the spin of Rh(NH2)2⁻: the singlet is lower in r²SCAN-D4, by up to 0.02 eV. The relaxed Rh(NH2)2⁻ is taken as the triplet in every method. In r²SCAN-D4, B2GP-PLYP-D3(BJ) and CCSD(T) the vertical affinity is above the adiabatic one, by up to 0.19 eV in electronic energy, which a method's own lowest structures and states couldn't give. These are single points on ωB97X-D3(BJ)'s, so at least one of the two values is poor there.", "ωB97M-V": 1.25, "PBE0-D3(BJ)": 1.15, "r²SCAN-D4": 1.17, "B2GP-PLYP-D3(BJ)": 1.23}]}, {"quantity": "the peak of the total cross section for ionisation by electrons, in Å²", "methods_and_checks": ["The binary-encounter-Bethe (BEB) model, on PySCF's Hartree–Fock orbitals with its threshold moved to DFT's ionisation energy, or on G₀W₀'s levels from ωB97X-D3(BJ). Both have core potentials beyond Ne. On 1 measured peak cross section of a transition metal's compound, BEB on Hartree–Fock's levels is off by 0.30 Å² (2.0%), but that is too few to judge."], "members": [{"member": "RhF2", "BEB on Hartree–Fock's levels": 6.24, "BEB on G₀W₀'s levels": 7.81}, {"member": "RhF(NH2)", "note": "The doublet of RhF(NH2) lies too close to its quartet to be sure of its spin.", "BEB on Hartree–Fock's levels": 8.13, "BEB on G₀W₀'s levels": 10.2}, {"member": "Rh(NH2)2", "BEB on Hartree–Fock's levels": 10.7, "BEB on G₀W₀'s levels": 13.4}], "agreement": {"BEB on G₀W₀'s levels against BEB on Hartree–Fock's levels": {"on_each_member's_sign": {"agree": 3, "disagree": 0}, "on_each_pair's_order": {"agree": 3, "disagree": 0}, "mean_difference": 2.11, "mean_absolute_difference_as_percent_of_the_mean_size": 25.3, "mean_absolute_difference_in_changes_between_members_as_percent_of_their_mean_size": 25.3}}}, {"quantity": "the mean static electronic polarisability, in Å³", "methods_and_checks": ["ωB97M-V without its VV10 term, in PySCF, with all electrons in x2c-TZVPPall and diffuse functions. The polarisability is the electronic part alone, from the dipole in small static fields. The check that follows covers only the members that are marked as within it. On 16 measured polarisabilities (of hydrides, halides, three metallocenes and OsO4), ωB97M-V is off by a mean of 0.31 Å³ (3.6%), which passes the limit of 6% that was set beforehand, as do its trends."], "members": [{"member": "RhF2", "ωB97M-V": 4.5}, {"member": "RhF(NH2)", "note": "The doublet of RhF(NH2) lies too close to its quartet to be sure of its spin.", "ωB97M-V": 7.02}, {"member": "Rh(NH2)2", "ωB97M-V": 9.17}]}]}